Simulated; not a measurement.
{"formula": "Ta2AlC", "space_group": "P6_3/mmc", "property": "relaxed structure and ground state", "method": {"name": "r²SCAN", "program": "VASP 6.6.1", "in_general": "The crystal is relaxed with density functional theory in VASP, a plane-wave PAW code, using r²SCAN, a meta-GGA functional, with spin. DFT starts from a learned potential's guess (PET-MAD or PET-OMat) where that lies near the starting structure, and from the starting structure too where the guess goes far. A few collinear magnetic orders are tried wherever a moment survives, and the relaxation keeps the starting symmetry unless such an order lowers it. All this is at 0 K, for perfectly ordered crystals, without zero-point energy, spin–orbit coupling, a Hubbard U or long-range dispersion forces. VASP gives the energies, forces and stresses, and our own optimiser moves the atoms and the cell, with the stress corrected for the finite cutoff."}, "structure": {"cell": {"a": 3.075, "c": 13.921}, "sites": [["Ta", "4f", "1/3", "2/3", 0.5903], ["Al", "2c", "1/3", "2/3", 0.25], ["C", "2a", 0, 0, 0]], "relaxed_in": "r²SCAN", "starting_structure": "a calculated one from the Materials Project", "before_relaxation": {"space_group": "P6_3/mmc", "cell": {"a": 3.08, "c": 13.933}, "sites": [["Ta", "4f", "1/3", "2/3", 0.5899], ["Al", "2c", "1/3", "2/3", 0.25], ["C", "2a", 0, 0, 0]]}}, "values": {"volume_Å3_per_atom": 14.25, "density_g_per_cm3": 11.68, "formation_energy_eV_per_atom": -0.589, "cohesive_energy_eV_per_atom": 7.34, "band_gap_eV": 0.0, "magnetic_order": "none"}, "notes_on_the_results": {"notes": ["Relaxed Ta₂AlC: space group P6_3/mmc, 8 atoms in the primitive cell, 14.25 Å³ per atom, 11.68 g/cm³", "Neighbours: Ta has 3 C at 2.18 Å, 3 Al at 2.84 Å and 9 Ta (6 at 3.07 and 3 at 3.08 Å). Al has 6 Ta at 2.84 Å and 6 Al at 3.07 Å [anticuboctahedron]. C has 6 Ta at 2.18 Å [CTa₆ octahedron].", "Formation energy: −0.589 eV per atom, from bcc Ta (space group Im-3m), fcc Al (space group Fm-3m) and graphite (space group P6_3/mmc).", "Magnetism: no moments. No lower state came from starting with parallel spins.", "Band gap (r²SCAN): none, so it is a metal. The density of states at the Fermi level, averaged over about 0.1 eV, is 0.31 per eV per atom."]}, "run_times": {"this_calculation": ["VASP, r²SCAN single point, 4 runs (8 atoms): from 53 s (300 k-points, light settings) to 2.0 min (300 k-points, spin-polarised, light settings) on 4 vCPUs (Intel Xeon), summing to 5.5 min.", "The learned potential PET-OMat, finite-difference Hessian to precondition DFT's relaxation, 2 runs (8 atoms): 7 to 10 s each on 4 vCPUs (Intel Xeon).", "VASP, r²SCAN relaxation (8 atoms, 300 k-points, 3 steps): 3.6 min on 4 vCPUs (Intel Xeon).", "VASP, r²SCAN relaxation (8 atoms, 507 k-points, 3 steps): 2.2 min on 16 vCPUs (Intel Xeon).", "VASP, r²SCAN single point with band energies (8 atoms, 507 k-points, bands at 114 k-points): 4.7 min on 4 vCPUs (AMD EPYC).", "Together these used 91 vCPU-minutes."]}}